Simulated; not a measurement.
{"formula": "FeP2O7", "space_group": "C2/m", "property": "altermagnetism and spin splitting", "method": {"name": "r²SCAN+U (U = 2.5 eV on Fe)", "program": "dft", "known_error": "Its classing of a given order agreed with a second analysis for all 137 antiferromagnets in our tests, so it is as sure as the calculated order and structure."}, "notes": ["The remaining notes are on the crystal's structure and ground state.", "In our tests on oxides, the gap in r²SCAN with a U missed measured ones by 0.5 eV on average, and was about as often too wide as too narrow.", "r²SCAN+U can choose the wrong magnetic order, or give one to a crystal that really has none."], "caution": "The crystal's structure or ground state is in some doubt; see the notes after the results.", "structure": {"cell": {"a": 10.01, "b": 8.325, "c": 6.932, "beta": 119.51}, "sites": [["Fe", "4g", 0, 0.195, 0], ["P", "4i", 0.1838, 0, 0.4497], ["P", "4i", 0.2639, 0, 0.9267], ["O", "4i", 0.1397, 0, 0.9964], ["O", "4i", 0.1625, 0, 0.6613], ["O", "4i", 0.3575, 0, 0.5247], ["O", "8j", 0.1146, 0.1547, 0.3267], ["O", "8j", 0.1415, 0.3492, 0.0011]], "relaxed_in": "r²SCAN+U (U = 2.5 eV on Fe)", "starting_structure": "a calculated one from the Alexandria database"}, "values": {"is_altermagnet": false, "largest_spin_moment_within_a_sphere_μB": 3.99}, "ground_state": {"method": "r²SCAN+U", "program": "dft", "energy_above_hull_meV_per_atom": 127, "magnetic_order": "antiferromagnetic"}, "notes_on_the_results": {"notes": ["In the calculated order, spins are parallel out to 5.08 Å, and opposed in all of the Fe–Fe pairs at 6.31 Å and in none at 6.51 Å. The real crystal's pattern can be another.", "It isn't an altermagnet, since a translation takes one spin's atoms to the other's, which makes the two spins' bands the same at every k-point. None of the orders that were searched is one.", "The remaining notes are on the crystal's structure and ground state.", "Another structure of this formula, one from the Materials Project in space group P2_1/c, lies 30 meV per atom below the crystal."]}}